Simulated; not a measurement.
{"formula": "Ca2P2S6", "space_group": "P2_1/c", "property": "point defect", "of": {"defect": "S vacancy", "site": ["S", "4e", 0.2748, 0.6933, 0.9531]}, "method": {"name": "r²SCAN supercell at one k-point, searched from several starting structures in PBEsol, corrected for its size, and set against HSE06's band edges", "program": "VASP 6.6.1, with our DFT code for the band edges and the permittivity, and pydefect 0.10.1 for the correction", "known_error": "Seven anion vacancies' levels were 0.6 eV from measured ones on average; formation energies were 0.5 eV off for Schottky and Frenkel pairs, nearly all in halides, and a like calculation of neutral oxygen vacancies was 0.8 eV off."}, "notes": ["Charges from +2 to −2 were calculated, in a supercell of 60 atoms whose images lie 9.8 Å apart. There, at one mean-value k-point, away from Γ, VASP relaxed twelve defect structures with PBEsol, and then, with r²SCAN, the best at each charge that the defect held. A relaxation stops, often at its first step in the second functional, once it is predicted to gain under 4 meV more in the first or 8 meV in the second, and that gain is counted. One that runs out of steps may have up to 50 meV left. The size correction (after Kumagai and Oba) uses a static permittivity of 8.8 to 11.6 by axis. Of three sites it is on the one that is lowest at a charge of 0, by 0.04 and 0.10 eV in PBEsol. Its other charges were started only there, and on another site its levels may differ.", "The remaining notes are on the crystal's structure and ground state.", "The gap in r²SCAN is typically 20 to 30% too narrow, by our tests."], "caution": "Some of these results are doubtful; see the notes after them.", "structure": {"cell": {"a": 6.575, "b": 7.316, "c": 11.135, "beta": 124.07}, "sites": [["Ca", "4e", 0.2134, 0.1193, 0.2525], ["P", "4e", 0.1351, 0.6087, 0.0659], ["S", "4e", 0.0797, 0.1937, 0.9324], ["S", "4e", 0.2748, 0.6933, 0.9531], ["S", "4e", 0.3832, 0.0067, 0.7592]], "relaxed_in": "r²SCAN", "starting_structure": "a calculated one from the Materials Project"}, "values": {"host_band_gap_eV": 4.22, "stable_charges": [2, 1, 0], "further_charges_may_be_stable": true, "transition_levels": [{"charges": "+2/+1", "above_valence_band_eV": 0.49, "below_conduction_band_eV": 3.74}, {"charges": "+1/0", "above_valence_band_eV": 0.84, "below_conduction_band_eV": 3.39}], "formation_energy_with_fermi_level_at_valence_band_top_eV": {"+2": -0.5, "+1": -0.01, "0": 0.82}, "formation_energy_with_fermi_level_in_mid_gap_eV": 0.82, "growth_for_these_energies": {"favours_the_defect": "most", "chemical_potentials_from_elements_at_0_K_eV": {"S": -0.66}, "in_equilibrium_with": ["elemental P", "solid CaS from the Materials Project"]}, "opposite_growth": {"chemical_potentials_from_elements_at_0_K_eV": {"S": 0.0}, "in_equilibrium_with": ["elemental S"], "adds_to_formation_energy_eV": 0.66}, "unpaired_electrons": {"+2": 0, "+1": 1, "0": 0}, "capture_of_a_carrier": {"charge_before": 1, "captures": "electron", "zero_phonon_line_eV": 3.39, "relaxation_energy_eV": 0.87, "mean_phonon_energy_meV": 42, "huang_rhys_factor": 20.7, "classical_barrier_to_nonradiative_capture_eV": 1.8, "emission_peak_if_radiative_eV": 2.51, "emission_width_at_300_K_eV": 0.55}}, "ground_state": {"method": "r²SCAN", "program": "our DFT code", "energy_above_hull_meV_per_atom": 0, "magnetic_order": "none"}, "notes_on_the_results": {"notes": ["Aligned by the mean electrostatic potential, HSE06's valence-band top lies 0.41 eV below r²SCAN's, and its conduction-band bottom 0.27 eV above r²SCAN's, whose gap is 3.54 eV with the supercell's settings. Unless it is said below, a deep level stays put while those edges move, so its depth changes by that edge's shift.", "At a charge of 0, its nearest P (at first 2.02 Å away) moves about 0.3 Å inwards. At a charge of +1, with one unpaired electron and 77% of the atoms' spin on one P and two S, its nearest P (at first 2.02 Å away) moves by under 0.05 Å on average. At a charge of +2, its nearest P (at first 2.02 Å away) moves about 0.45 Å outwards. At a charge of −2, one S atom nearby moves 1.2 Å, to lie between two empty sites, and then has 1 P at 2.21 Å.", "At a charge of +1 the defect can capture an electron from the conduction-band bottom, which frees 3.39 eV. The atoms then move, by 2.9 amu^½ Å in mass-weighted distance, and give 0.87 eV to phonons, so the emission peaks at 2.51 eV. Of that relaxation, 0.17 eV is the correction for the cell's size, mostly for the ions' polarisation beyond it. The motion and its forces are only those within the cell. By the forces that set off that motion, the phonons' mean energy is 42 meV, and so the Huang–Rhys factor is 21. That makes the band 0.45 eV wide at half its height in the cold, and 0.55 eV at 300 K. The two states' parabolas cross 1.8 eV up, which is the classical barrier to capture without light. Any error in HSE06's gap passes into these energies. Stiff modes rule the phonons' mean energy, so the Huang–Rhys factor is a lower bound. The electron is taken from its band's edge, though by this method it first traps itself in this crystal, by 0.61 eV, which would lower the zero-phonon line by as much. In our tests in GaN, this method's emission peaks were 0.15 to 0.9 eV too low.", "At a charge of −2, but for the move of the conduction-band bottom to HSE06's, electrons are bound hardly more deeply than in the perfect crystal, if at all, and may lie on the host. So that charge isn't counted. A separate search, for the crystal's doping limits, found this defect lower, with a formation energy at the valence-band top of −0.77 eV at a charge of +2 and 15.45 eV at −4, though perhaps on another site. So a stable charge or a level may be missing or wrong here. Whether a charge more negative than 0 is stable isn't known, since that turns on an energy that this method can't give.", "These numbers aren't settled, and are only for information. With the Fermi level at the valence-band top, the formation energy came out at 4.73 eV at a charge of −1 and 7.52 eV at −2. Counted from the valence-band top, the runs put the level (0/−2) at 3.35 eV.", "With the Fermi level less than 0.25 eV above the valence-band top its energy is below zero, so it would form until it had pushed the Fermi level back.", "Only the nearest neighbours are listed, so longer bonds may be left out. HSE06 often makes so wide a gap too narrow, by a few tenths of an eV or, in the widest, by over 2 eV, so levels may lie further from one edge or both than is given, and one just inside the true gap may be missed. The edges' error also passes into the formation energies of charged states, and of those with a shallow or localised carrier."]}, "run_times": {"this_property": ["Our DFT code, r²SCAN single point (20 atoms, 24 k-points): 10 s on 4 vCPUs (AMD EPYC).", "Our DFT code, HSE06 single point with band energies (20 atoms, 12 k-points, bands at 3 k-points): 85 s on 16 vCPUs (AMD EPYC).", "Our DFT code, r²SCAN single point with band energies (20 atoms, 54 k-points, bands at 4 k-points): 8 s on 16 vCPUs (AMD EPYC).", "Our DFT code, r²SCAN DFPT Γ-point phonons, permittivity and Born charges with their ground state (20 atoms, 24 k-points, further k-points of its own for the field's response): 45 s on 16 vCPUs (AMD EPYC).", "pydefect, finite-size charge corrections, 13 runs: 2 to 4 s each on 4 vCPUs, summing to 29 s.", "Its runs, timed or not, include those on the perfect crystal, and any on an element, but not those behind its hull of competing phases."]}}